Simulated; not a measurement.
{"material": "amorphous SiO₂/largely crystalline HfO₂ with an oxide layer of 50% Ba and 50% Y, at 3.6×10¹⁴ cations/cm²", "family": "thinner and thicker dipole layers between amorphous silica and largely crystalline hafnia", "design": {"dopant": "Y", "codopant": "Ba", "share": 50, "cations": 4}, "added_cations_1e14_per_cm2": {"Ba": 1.81, "Y": 1.81}, "method": "Learned potentials made this structure. NEP89 quenched the two films, and PET-MAD relaxed them, and then, with every mass set to 25 u, melted the middle of the stack at 5000 K, held it at 3200 K for 4.5 ps, cooled it to 1400 K in 9 ps and then to 100 K, and relaxed it. r²SCAN at 500 eV (PAW, Γ point, dipole correction) then relaxed it for up to 12 steps, towards 0.12 eV/Å. Atoms tagged 0 stayed where the potentials put them, and those tagged 2 moved as one body. The undoped stacks' and crystalline oxides' values were calculated beforehand in the DFT code, with the same PAW files. A threshold shift is the vacuum step of a blank, which is the same stack with a layer of HfO₂, less this stack's. The blank's layer has as many cations as this one. What HSE06 adds to the blank is taken from a blank with eight. No cell was tested for whether bonds still join the silica to the hafnia.", "check_against_measurements": "At this dose the method failed its check. With La, Al and Y, mean shifts from the blank were 0.165 V off, where predicting no shift gives 0.166, though the three came out in the measured order. From the stack with no layer, which wasn't the check's zero, they were 0.05 V off. The measured values were interpolated or scaled from other doses, and the other elements and quantities are unchecked at this one. No measured shift was compared for Ba. Measured with Y alone, in other stacks: −0.14 V for 0.1 nm of its oxide, and −0.22 V for 0.7 nm (Zheng et al., IEEE Transactions on Electron Devices, 2022).", "limits": "There is no silicon channel, gate metal or fixed charge, and the layer was put at the interface by hand. The potentials have no explicit long-range electrostatics. PET-MAD's energies favour large dipoles more than r²SCAN's do, so it probably exaggerates differences between layers. The slab's free faces can set its gap. The melt's height is fixed by an assumed volume for each oxide, which the added thickness mostly repeats.", "note": "This is one small glass. Its step scatters from glass to glass by 0.6 to 1.2 V, depending on the layer, so only the mean of many is a prediction. A state's shares are as the DFT code divides it among the atoms, and another division would give other shares.", "zero_of_the_shifts": "The blank only adds HfO₂ to HfO₂, which should shift nothing, yet its vacuum step lies 0.21 ± 0.05 V from that of the stack with no layer, for an unknown cause. So the zero of these shifts is unsure by about that much, and those from the blank were mostly more negative than the measured ones.", "threshold_shift_of_all_cells_V": {"mean": -0.535, "standard_error": 0.074, "cells": 128, "mean_from_the_stack_with_no_layer": -0.322}, "r2SCAN": {"vacuum_step_hafnia_less_silica_eV": -0.054, "slab_gap_eV": 4.117, "highest_filled_state_shares": {"Si": 0.0, "O": 0.95, "Hf": 0.05, "Y": 0.0, "Ba": 0.0}, "lowest_empty_state_shares": {"Si": 0.06, "O": 0.55, "Hf": 0.35, "Y": 0.03, "Ba": 0.01}, "threshold_shift_V": -1.178, "largest_force_left_eV_per_angstrom": 0.111, "dopants": {"Ba": {"effective_coordination_number": 5.86, "oxygen_bond_angstrom": 2.729, "share_of_its_oxygens_on_Si": 0.92, "share_of_its_oxygens_on_Hf": 0.75}, "Y": {"effective_coordination_number": 5.38, "oxygen_bond_angstrom": 2.261, "share_of_its_oxygens_on_Si": 0.09, "share_of_its_oxygens_on_Hf": 0.91}}, "Si_O_Si_bridges": 42, "oxygens_on_one_Si": 12, "O_O_bonds": 0}, "structure_from_the_learned_potentials": {"cell_angstrom": [10.5, 10.5, 28.0], "elements": "Si Si O O Si O Si O Si Si O O O O O O Si O O Si O O Si O O O O O Si O O O O Si O O Si Si O O Si O Si Si O O Si Si O O O O O O Si O O O O O O O Si O O Si O Si Si O O Si O O O Hf Hf O Hf Hf O Hf Hf O O O O O O Hf O O O O O O O O O Hf Hf O O O Hf Hf O O O Hf O O O O Hf O Hf O O Hf Hf O Hf Hf Hf Hf O O O O O Hf O Hf O O O O O Hf O O O Hf O Y O Y O Ba Ba O O", "tags": "101011110001111000100001101100000001100111100011101010011100011000010001112212221112122122111221222121121112122221211122121121211122221121211122111111111", "positions_angstrom": [[2.469, 6.412, 12.857], [3.743, 7.962, 6.278], [8.228, 0.305, 11.94], [6.683, 7.696, 8.173], [0.284, 5.143, 10.966], [1.175, 7.872, 9.582], [7.722, 9.52, 11.171], [2.717, 5.628, 9.311], [7.82, 4.75, 7.331], [2.595, 2.684, 7.608], [5.491, 1.182, 6.445], [4.473, 1.904, 13.656], [6.257, 6.952, 14.116], [5.693, 1.167, 16.652], [6.39, 9.818, 10.24], [7.615, 5.301, 8.85], [2.109, 6.927, 8.588], [10.08, 1.79, 8.444], [6.077, 6.352, 10.677], [6.416, 6.373, 9.058], [4.412, 10.348, 8.407], [3.906, 3.559, 7.927], [4.159, 0.345, 6.87], [1.038, 0.461, 17.051], [7.34, 8.318, 12.188], [9.396, 4.462, 7.168], [5.978, 4.517, 12.876], [4.498, 1.134, 10.962], [6.806, 7.455, 6.562], [1.114, 6.364, 7.456], [6.284, 1.548, 8.941], [2.072, 2.208, 9.044], [2.573, 7.153, 5.426], [4.028, 4.717, 9.048], [5.128, 5.672, 8.395], [1.51, 5.959, 11.622], [10.012, 7.772, 9.648], [6.64, 1.864, 7.376], [7.368, 5.939, 6.306], [4.02, 6.043, 12.46], [0.685, 2.628, 12.316], [2.424, 8.026, 12.985], [8.995, 9.692, 15.654], [9.496, 8.738, 6.634], [3.752, 9.564, 5.978], [1.523, 3.654, 6.934], [3.572, 1.463, 12.355], [0.551, 2.474, 9.522], [4.552, 4.26, 10.53], [0.493, 5.216, 5.238], [10.442, 4.09, 12.185], [6.892, 3.44, 7.099], [10.433, 1.861, 13.502], [9.544, 8.254, 8.195], [1.056, 6.641, 5.864], [9.788, 6.318, 10.38], [9.153, 8.863, 10.516], [0.284, 1.767, 10.953], [3.296, 7.754, 7.843], [2.926, 1.389, 6.717], [8.011, 1.134, 6.978], [2.331, 2.578, 12.223], [5.225, 5.287, 11.646], [10.473, 7.84, 5.681], [5.292, 7.533, 5.946], [9.605, 1.288, 6.95], [10.063, 10.273, 6.568], [5.333, 0.449, 9.685], [0.107, 3.94, 6.23], [7.954, 8.522, 6.091], [10.096, 2.412, 5.842], [6.835, 8.376, 13.723], [3.288, 7.91, 15.621], [0.733, 9.374, 19.076], [1.968, 4.043, 20.945], [8.688, 0.542, 22.327], [7.532, 1.928, 17.395], [4.686, 7.547, 20.751], [3.441, 0.544, 22.336], [6.102, 2.293, 21.226], [5.638, 9.48, 13.827], [2.133, 9.233, 16.876], [10.113, 4.121, 18.38], [9.939, 4.046, 20.74], [0.737, 2.448, 19.142], [9.938, 0.544, 20.744], [4.737, 2.297, 22.703], [2.874, 0.049, 12.724], [4.687, 0.547, 20.748], [0.855, 5.794, 21.226], [0.694, 5.658, 19.205], [1.94, 2.412, 15.254], [3.578, 9.215, 18.163], [9.936, 7.545, 20.741], [1.967, 7.546, 20.946], [6.105, 2.007, 19.055], [9.985, 2.296, 22.7], [7.545, 9.295, 22.75], [7.545, 5.79, 22.755], [3.694, 9.219, 14.1], [6.102, 9.294, 21.228], [1.15, 7.45, 16.9], [8.106, 8.805, 14.631], [2.294, 2.294, 22.762], [2.339, 5.947, 16.229], [10.324, 0.636, 18.651], [9.047, 5.834, 17.567], [2.296, 9.294, 22.761], [3.51, 2.056, 17.829], [3.44, 7.544, 22.338], [7.217, 0.544, 20.935], [4.687, 4.051, 20.751], [1.967, 0.544, 20.948], [4.031, 4.294, 15.7], [0.854, 2.293, 21.23], [9.181, 9.03, 17.09], [7.187, 5.281, 17.575], [6.144, 5.976, 19.143], [9.986, 9.29, 22.701], [8.691, 7.54, 22.327], [5.612, 5.249, 14.863], [7.544, 2.291, 22.749], [4.884, 0.548, 18.492], [3.775, 2.133, 15.729], [0.853, 9.293, 21.229], [0.229, 1.532, 15.518], [7.217, 4.044, 20.936], [5.8, 6.542, 16.7], [10.474, 9.965, 14.948], [6.89, 4.113, 15.875], [7.214, 7.542, 20.943], [3.44, 4.044, 22.337], [9.986, 5.791, 22.698], [8.69, 4.041, 22.325], [1.368, 4.439, 17.147], [3.209, 0.005, 15.555], [4.737, 5.794, 22.712], [8.039, 3.647, 18.399], [2.294, 5.794, 22.757], [4.898, 7.465, 18.431], [0.419, 4.088, 9.721], [8.424, 0.764, 15.668], [4.739, 9.296, 22.707], [6.1, 5.791, 21.234], [8.4, 0.656, 18.491], [10.09, 7.555, 18.444], [2.05, 5.737, 14.253], [2.893, 3.991, 18.759], [9.732, 2.55, 16.942], [7.143, 1.864, 13.488], [0.338, 9.776, 12.412], [5.896, 9.256, 19.018], [3.454, 6.049, 18.046]]}, "structure_after_r2SCAN": {"cell_angstrom": [10.5, 10.5, 28.0], "elements": "Si Si O O Si O Si O Si Si O O O O O O Si O O Si O O Si O O O O O Si O O O O Si O O Si Si O O Si O Si Si O O Si Si O O O O O O Si O O O O O O O Si O O Si O Si Si O O Si O O O Hf Hf O Hf Hf O Hf Hf O O O O O O Hf O O O O O O O O O Hf Hf O O O Hf Hf O O O Hf O O O O Hf O Hf O O Hf Hf O Hf Hf Hf Hf O O O O O Hf O Hf O O O O O Hf O O O Hf O Y O Y O Ba Ba O O", "tags": "101011110001111000100001101100000001100111100011101010011100011000010001112212221112122122111221222121121112122221211122121121211122221121211122111111111", "positions_angstrom": [[2.469, 6.426, 12.782], [3.743, 7.962, 6.278], [8.288, 0.344, 11.871], [6.683, 7.696, 8.173], [0.281, 5.16, 10.927], [1.174, 7.881, 9.562], [7.766, 9.538, 11.17], [2.719, 5.625, 9.306], [7.82, 4.75, 7.331], [2.595, 2.684, 7.608], [5.491, 1.182, 6.445], [4.544, 2.054, 13.512], [5.655, 7.42, 13.966], [5.776, 1.229, 16.418], [6.42, 9.798, 10.229], [7.615, 5.301, 8.85], [2.109, 6.927, 8.588], [10.08, 1.79, 8.444], [6.059, 6.434, 10.652], [6.416, 6.373, 9.058], [4.412, 10.348, 8.407], [3.906, 3.559, 7.927], [4.159, 0.345, 6.87], [1.13, 0.46, 16.819], [7.408, 8.357, 12.23], [9.396, 4.462, 7.168], [6.13, 4.723, 12.815], [4.522, 1.141, 10.899], [6.806, 7.455, 6.562], [1.114, 6.364, 7.456], [6.284, 1.548, 8.941], [2.072, 2.208, 9.044], [2.573, 7.153, 5.426], [4.028, 4.717, 9.048], [5.128, 5.672, 8.395], [1.466, 6.045, 11.558], [10.012, 7.767, 9.642], [6.64, 1.864, 7.376], [7.368, 5.939, 6.306], [3.964, 5.922, 12.375], [0.715, 2.634, 12.244], [2.572, 8.033, 12.912], [8.982, 9.726, 15.532], [9.496, 8.738, 6.634], [3.752, 9.564, 5.978], [1.523, 3.654, 6.934], [3.63, 1.46, 12.3], [0.552, 2.5, 9.496], [4.63, 4.249, 10.494], [0.493, 5.216, 5.238], [10.487, 4.105, 12.142], [6.892, 3.44, 7.099], [10.424, 1.851, 13.375], [9.544, 8.254, 8.195], [1.056, 6.641, 5.864], [9.763, 6.303, 10.325], [9.177, 8.849, 10.517], [0.261, 1.786, 10.899], [3.296, 7.754, 7.843], [2.926, 1.389, 6.717], [8.011, 1.134, 6.978], [2.347, 2.522, 12.11], [5.252, 5.325, 11.594], [10.473, 7.84, 5.681], [5.292, 7.533, 5.946], [9.605, 1.288, 6.95], [10.063, 10.273, 6.568], [5.359, 0.425, 9.676], [0.107, 3.94, 6.23], [7.954, 8.522, 6.091], [10.096, 2.412, 5.842], [6.758, 8.584, 13.694], [3.427, 7.884, 15.607], [0.896, 9.334, 18.809], [2.101, 4.028, 20.676], [8.821, 0.527, 22.058], [7.6, 2.014, 17.153], [4.819, 7.533, 20.483], [3.574, 0.53, 22.068], [6.235, 2.279, 20.958], [5.805, 9.901, 13.696], [2.24, 9.241, 16.792], [10.24, 4.095, 18.153], [10.072, 4.032, 20.472], [0.776, 2.387, 18.868], [10.071, 0.53, 20.476], [4.87, 2.283, 22.434], [3.035, 0.026, 12.73], [4.82, 0.533, 20.48], [0.988, 5.78, 20.958], [0.778, 5.678, 18.942], [2.033, 2.349, 15.011], [3.681, 9.239, 18.081], [10.069, 7.531, 20.473], [2.1, 7.532, 20.678], [6.178, 2.055, 18.808], [10.118, 2.282, 22.432], [7.678, 9.28, 22.482], [7.678, 5.775, 22.487], [3.938, 9.121, 14.042], [6.235, 9.28, 20.96], [1.198, 7.487, 16.697], [7.975, 8.69, 14.768], [2.428, 2.28, 22.493], [2.38, 5.967, 16.115], [10.36, 0.546, 18.397], [9.197, 5.856, 17.247], [2.429, 9.28, 22.492], [3.602, 2.042, 17.628], [3.573, 7.53, 22.07], [7.35, 0.529, 20.666], [4.82, 4.037, 20.482], [2.1, 0.53, 20.68], [4.106, 4.38, 15.532], [0.987, 2.279, 20.961], [9.325, 9.236, 17.024], [7.347, 5.323, 17.317], [6.278, 5.999, 18.875], [10.119, 9.276, 22.432], [8.824, 7.526, 22.059], [5.584, 5.433, 14.758], [7.677, 2.277, 22.481], [5.005, 0.547, 18.257], [3.858, 2.118, 15.545], [0.986, 9.279, 20.961], [0.297, 1.536, 15.337], [7.35, 4.03, 20.668], [5.956, 6.628, 16.455], [10.401, 9.951, 14.73], [6.926, 4.222, 15.628], [7.347, 7.528, 20.674], [3.573, 4.029, 22.069], [10.119, 5.777, 22.429], [8.823, 4.027, 22.057], [1.517, 4.379, 16.971], [3.392, -0.037, 15.455], [4.87, 5.78, 22.444], [8.145, 3.716, 18.169], [2.427, 5.78, 22.489], [5.015, 7.498, 18.208], [0.422, 4.112, 9.672], [8.414, 0.78, 15.491], [4.872, 9.282, 22.438], [6.233, 5.777, 20.965], [8.456, 0.797, 18.293], [10.158, 7.54, 18.226], [1.998, 5.763, 14.156], [3.089, 3.98, 18.551], [9.769, 2.649, 16.617], [7.2, 1.997, 13.346], [0.514, 9.78, 12.298], [6.063, 9.254, 18.729], [3.581, 6.05, 17.863]]}, "run_times": ["melt and quench of 2 cells with the learned potential PET-MAD, 64 runs (153 atoms): 1,870 to 5,090 s each on 4 vCPUs (AMD EPYC, Intel Xeon).", "r²SCAN relaxation, 128 runs (153 atoms): 103 to 1,250 s each on 16 vCPUs (AMD EPYC, Intel Xeon).", "HSE06 single point, 4 runs (153 atoms): 381 to 768 s each on 16 vCPUs (AMD EPYC, Intel Xeon)."]}